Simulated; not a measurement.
{"formula": "Ca2NiVO6", "space_group": "P2_1/m", "property": "magnetic moments under pressure", "method": {"name": "r²SCAN+U (U = 2.4 eV on Ni and 1 eV on V), from cells of slightly less and more volume with the shape and atoms relaxed, at 0 K", "program": "dft", "known_error": "In our tests of r²SCAN on three strongly magnetic metals, the net moment's fall with pressure was within 12% of the measured one in two of them, but three times too small in YFe₂, and in 29 crystals whose d ln m/d ln V was 1 or more, another meta-GGA found no magnetic order in half, and typically differed by a factor of two in the rest."}, "notes": ["The remaining notes are on the crystal's structure and ground state.", "r²SCAN+U can choose the wrong magnetic order, or give one to a crystal that really has none."], "caution": "The crystal's structure or ground state is in some doubt; see the notes after the results.", "values": {"log_moment_slope_with_log_volume": 1.8, "hydrostatic_bulk_modulus_GPa": 168}, "structure": {"cell": {"a": 5.292, "b": 7.45, "c": 5.356, "beta": 90.36}, "sites": [["Ca", "2e", 0.0059, 0.25, 0.4525], ["Ca", "2e", 0.4906, 0.25, 0.962], ["Ni", "2a", 0, 0, 0], ["V", "2d", 0.5, 0, 0.5], ["O", "2e", 0.57, 0.25, 0.5143], ["O", "2e", 0.9204, 0.25, 0.0185], ["O", "4f", 0.2222, 0.0366, 0.7025], ["O", "4f", 0.2973, 0.0366, 0.2214]], "relaxed_in": "r²SCAN+U (U = 2.4 eV on Ni and 1 eV on V)", "starting_structure": "a calculated one from the Open Quantum Materials Database"}, "ground_state": {"method": "r²SCAN+U", "program": "dft", "energy_above_hull_meV_per_atom": 102, "magnetic_order": "ferromagnetic", "kind_of_order_is_decided_in_this_method": false}, "notes_on_the_results": {"notes": ["With 2% less and more volume (steps of 0.02 in ln V), and the shape and atoms relaxed, in the same magnetic order, the pressure changes by +3.52 and −3.18 GPa, which is a bulk modulus of 168 GPa. Each 1% of volume changes a by 0.33%, b by 0.26% and c by 0.41%, and the angles too.", "The integral of the spin density's size, which is 0.18 μB per atom, changes by −3.47% when squeezed and by +3.72% when stretched, so d ln m/d ln V is 1.80. The net moment doesn't change.", "The remaining notes are on the crystal's structure and ground state.", "The magnetic order is undecided, since the lowest states are too close to rank with confidence.", "The crystal comes out as a metal with its U, which suits insulators: a U favours moments, and an order of charges or orbitals that would open a gap can be missed."]}, "run_times": {"this_property": ["r²SCAN+U relaxation in a fixed cell, 7 runs (20 atoms, 420 k-points, spin-polarised): from 56 s (2 steps) to 2.1 min (4 steps) on 16 vCPUs (AMD EPYC), summing to 9.8 min."]}}